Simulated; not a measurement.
{"formula": "Sr3SnS4", "space_group": "Pmm2", "property": "effective masses", "method": {"name": "r²SCAN+rVV10 without spin–orbit coupling or phonons, as the bare bands' conductivity masses, averaged over each edge's carriers at 300 K", "program": "The DFT code and BoltzTraP2 26.3.1", "known_error": "In our tests against HSE06 with spin–orbit coupling, r²SCAN's mean masses were 8% off for the electrons of 12 semiconductors and 13% off for the holes of nine, which were mostly too light."}, "notes": ["A carrier's mass is the harmonic mean over directions.", "The distance to the next band is the least at one k-point, among the states within 0.1 eV of the edge.", "Spin–orbit coupling on its heavy atoms can change the masses markedly.", "Coordinates of k are in the reciprocal axes of the conventional cell."], "caution": "The crystal's structure or ground state is in some doubt; see the notes after the results.", "structure": {"cell": {"a": 4.207, "b": 11.939, "c": 4.259}, "sites": [["Sr", "1a", 0, 0, 0], ["Sr", "2h", 0.5, 0.2536, 0.4984], ["Sn", "1b", 0, 0.5, 0.0011], ["S", "1c", 0.5, 0, 0.4997], ["S", "1d", 0.5, 0.5, 0.4058], ["S", "2g", 0, 0.252, 0.0009]], "relaxed_in": "r²SCAN+rVV10", "starting_structure": "a calculated one from the Open Quantum Materials Database"}, "values": {"electron_mass_mₑ": 0.31, "electron_masses_by_direction_mₑ": {"along c": 0.15, "along a": 0.32, "along b": 43}, "electron_density_of_states_mass_mₑ": 0.72, "effective_density_of_conduction_states_at_300_K_per_cm3": 1.5e+19, "conduction_bottom_at": "zone-boundary point k = (0, 0, 0.5)", "distance_to_the_next_conduction_band_eV": 1.4, "hole_mass_mₑ": 0.31, "hole_masses_by_direction_mₑ": {"along c": 0.17, "along a": 0.26, "along b": 5.6}, "hole_density_of_states_mass_mₑ": 0.51, "effective_density_of_valence_states_at_300_K_per_cm3": 9.2e+18, "valence_top_at": "zone-boundary point k = (0, 0.5, 0.5)", "distance_to_the_next_valence_band_eV": 2.14}, "ground_state": {"method": "r²SCAN+rVV10", "program": "dft", "energy_above_hull_meV_per_atom": 28, "magnetic_order": "none"}, "notes_on_the_results": {"notes": ["The remaining notes are on the crystal's structure and ground state.", "At its size, the gap in r²SCAN+rVV10 is typically 20 to 40% too narrow, by our tests, and can be under half the real one."]}, "run_times": {"this_property": ["r²SCAN+rVV10 single point with band energies (8 atoms, 50 k-points, bands at 54 k-points): 18 s on 4 vCPUs (AMD EPYC).", "r²SCAN+rVV10 single point with band energies, 5 runs (8 atoms, 50 k-points): from 10 s (bands at 118 k-points) to 22 s (bands at 320 k-points) on 16 vCPUs (AMD EPYC), summing to 81 s.", "BoltzTraP2, band interpolation and Boltzmann transport (8 atoms, 2 bands, 625 irreducible k-points): 18 s on 4 vCPUs (Intel Xeon).", "Together these used 24 vCPU-minutes."]}}